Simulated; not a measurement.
{"formula": "TcOF2", "space_group": "Pnna", "property": "magnetic ground state among collinear orders", "method": {"name": "r²SCAN", "program": "dft", "known_error": "On insulators without a U in our tests, it told rightly whether a magnet has a net moment or is an antiferromagnet in 124 of 135, missed measured ordered moments by 0.4 μB on average, and gave an order to 9 of 22 that really have none. Its competing phases and elements may have used any of our builds. Put on one zero, their energies agreed within 0.13 meV per atom in nine of ten, but about one magnetic run in fifty ended in another state."}, "notes": ["The moments are spins alone, and a site's is that within a sphere whose radius is about 0.4 of its atom's shortest bond. That holds only a third to three quarters of a 4d or 5d ion's spin."], "caution": "Some of these results are doubtful; see the notes after them.", "values": {"magnetic_order": "antiferromagnetic", "kind_of_order_is_decided_in_this_method": true, "net_moment_μB_per_formula_unit": 0.0, "site_moments_μB": {"Tc": [1.25, -1.25]}, "list_of_orders_from_another_structure_or_filling": [{"order": "the ground state's order (spins opposed in all of the Tc–Tc pairs at 3.24 Å and all at 3.48 Å)", "energy_meV_per_magnetic_atom": -450}, {"order": "spins opposed in half of the Tc–Tc pairs at 3.24 Å and all at 3.48 Å", "energy_meV_per_magnetic_atom": -448}, {"order": "spins opposed in none of the Tc–Tc pairs at 3.24 Å and all at 3.48 Å", "energy_meV_per_magnetic_atom": -446}, {"order": "spins opposed in all of the Tc–Tc pairs at 3.24 Å and half at 3.48 Å", "energy_meV_per_magnetic_atom": -231}, {"order": "parallel spins", "energy_meV_per_magnetic_atom": 0}]}, "structure": {"cell": {"a": 5.384, "b": 4.898, "c": 8.553}, "sites": [["Tc", "4c", 0.25, 0, 0.1053], ["O", "4d", 0.1375, 0.25, 0.25], ["F", "8e", 0.0696, 0.2053, 0.9222]], "relaxed_in": "r²SCAN", "starting_structure": "a calculated one from the Alexandria database"}, "ground_state": {"method": "r²SCAN", "program": "dft", "energy_above_hull_meV_per_atom": 76}, "notes_on_the_results": {"notes": ["By their coarse meshes of k-points, the list's energies can be several meV off.", "The runs in the list of orders had another structure, spin state or filling of the orbitals than the ground state, so their energies don't measure the coupling of its spins.", "The crystal lies 76 meV per atom above another structure of this formula, one from our own calculations in space group Cc.", "Spins are opposed in all of the Tc–Tc pairs at 3.24 Å and in all at 3.48 Å. The spins form alternating (110) layers, 1.8 Å apart. The pairs that O bridges at over 140° are Tc–O–Tc at 3.48 Å (142°), all opposed.", "This is the lowest state found from 27 collinear starts. The list's distances and energies, per Tc, are from rougher runs with fewer k-points, on one structure close to the final one. With the two compared states relaxed and with the full k-points, this state lies 303 meV per Tc below parallel spins. The list leaves out further states, from −225 up. In the list, the state at 0 is a metal.", "Parallel spins gain 81 meV per Tc when they are relaxed from the opposed order's symmetrised structure, with the net moment held at 12 μB in the primitive cell, instead of the 0.5 that they had reached freely. That shifts atoms by up to 0.35 Å, and the gain includes any tilts or other moves that come with it. The comparison of the orders is with that state.", "Without a U, the gap in r²SCAN of a compound with moments on an open d shell can be several times too narrow."]}}